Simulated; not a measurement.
{"formula": "Co2PtSi4", "space_group": "R-3m", "property": "Bader charges", "method": {"name": "r²SCAN, with Bader's analysis of the density", "program": "our DFT code", "known_error": "In our tests on over 100 crystals, our DFT code's and VASP's mean charges of an element differed by 0.01 e in the median, and by about 0.3 e at most, in perchlorates, where our DFT code's match a calculation with all the electrons."}, "notes": ["Sites are numbered by element in the order of the structure's list, and are given only where an element's atoms differ by 0.05 e or more.", "A Bader charge is not an oxidation state: in a salt it's usually smaller, and in an alloy it also counts how the atoms share the space.", "Our own script averages the atoms' charges, and gives any maximum of the density on a bond between two like atoms of a non-metal or metalloid to those atoms.", "Electrons between the atoms, as in an electride, count as an atom's unless the density has a maximum there.", "The values leave out spin–orbit coupling.", "The remaining notes are on the crystal's structure and ground state.", "r²SCAN puts the magnetic metals Cr, Fe and Co too low in energy beside many of their compounds, so one that has been made can seem unstable, most of all where that element is among its competing phases."], "structure": {"cell": {"a": 3.601, "c": 24.892}, "sites": [["Co", "6c", 0, 0, 0.1021], ["Pt", "3a", 0, 0, 0], ["Si", "6c", 0, 0, 0.1946], ["Si", "6c", 0, 0, 0.3916]], "relaxed_in": "r²SCAN", "starting_structure": "a calculated one from the Alexandria database"}, "values": {"mean_charges_e": {"Co": -0.82, "Pt": -1.04, "Si": 0.67}, "charges_of_unlike_sites_e": {"Si1": 0.6, "Si2": 0.74}, "mean_basin_volumes_Å3": {"Co": 12.7, "Pt": 20.4, "Si": 11.8}}, "ground_state": {"method": "r²SCAN", "program": "our DFT code", "energy_above_hull_meV_per_atom": 82, "magnetic_order": "none"}, "run_times": {"this_property": ["Our DFT code, r²SCAN single point with Bader charges (7 atoms, 968 k-points): 53 s on 4 vCPUs (Intel Xeon)."]}}